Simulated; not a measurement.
{"formula": "NaSe2", "space_group": "I-42d", "property": "electric field gradients and quadrupole couplings", "method": {"name": "r²SCAN+rVV10", "program": "dft", "known_error": "In our tests on 74 crystals, 83 quadrupole couplings of various elements lay typically 10% from the measured ones, and within 25% four times in five, though small ones can be far off."}, "notes": ["The gradients are for atoms at rest. Vzz is the tensor's principal value of largest size. A coupling is the size of eQVzz/h, for the isotope's tabulated quadrupole moment Q (Stone, IAEA, INDC(NDS)-0833, 2021). A site's number counts its element's sites in the structure's order.", "The remaining notes are on the crystal's structure and ground state.", "The gap in r²SCAN+rVV10 is typically 20 to 30% too narrow, by our tests."], "structure": {"cell": {"a": 10.165, "c": 11.973}, "sites": [["Na", "8c", 0, 0, 0.193], ["Na", "8d", 0.2513, 0.25, 0.125], ["Se", "16e", 0.0186, 0.2292, 0.9551], ["Se", "16e", 0.1204, 0.64, 0.6572]], "relaxed_in": "r²SCAN+rVV10", "starting_structure": "a measured one from the Crystallography Open Database"}, "values": {"sites": {"Na1": {"Vzz_1e21_V_per_m2": -0.28, "asymmetry": 0.09, "Vzz_axis": "at right angles to c", "isotope": "23Na", "quadrupole_coupling_size_MHz": 0.706, "highest_NQR_line_MHz": 0.354}, "Na2": {"Vzz_1e21_V_per_m2": -0.97, "asymmetry": 0.37, "Vzz_axis": "towards a neighbouring Se", "isotope": "23Na", "quadrupole_coupling_size_MHz": 2.43, "highest_NQR_line_MHz": 1.24}, "Se1": {"Vzz_1e21_V_per_m2": 61.1, "asymmetry": 0.18}, "Se2": {"Vzz_1e21_V_per_m2": -55.0, "asymmetry": 0.43}}}, "ground_state": {"method": "r²SCAN+rVV10", "program": "dft", "energy_above_hull_meV_per_atom": 1, "magnetic_order": "none"}, "run_times": {"this_property": ["r²SCAN+rVV10 single point with electric field gradients (24 atoms, 4×4×4 k-mesh): 15 s on 16 vCPUs (AMD EPYC)."]}}